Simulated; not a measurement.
{"formula": "KSrPuF6", "space_group": "P-31c", "property": "core-level shift in X-ray photoemission", "of": {"line": "Sr 3d", "reference": "strontium, in space group 225"}, "method": {"name": "r²SCAN without spin–orbit coupling, with a core electron taken out of one atom in a supercell of 54 atoms, and the valence electrons relaxed (ΔSCF). Our own script subtracts the reference crystal's result", "program": "VASP 6.6.1, with our DFT code and pydefect 0.10.1 for a charged supercell's images", "known_error": "Our only tests on magnets were ten lines of Fe, Co, Ni, NiO, Co₃Sn₂S₂, CuBi₂O₄ and VN (to which r²SCAN gives moments), of which divalent Cu's lay 1.5 eV below the measured one, and the others from 0.7 below to 0.4 above, while in ionic oxides without moments most lines were about 1 eV too high."}, "notes": ["The hole leaves the supercell charged. The screening part includes a correction of +0.95 eV for its periodic images, with the electrons' permittivity of 2.0 to 2.2 that our DFT code gives in PBEsol+U.", "Counted from the valence band's top, as the known error's measurements of such crystals are too, a shift tells as much of that top as of the atom's charge. Counted from the Fermi level, as most spectra are, the line would lie higher by up to that top's real distance from the conduction band. The top is r²SCAN's, whose error differs between kinds of state, so a small shift between two crystals with unlike tops may be the functional's.", "The f states of Pu are treated as ordinary bands, without spin–orbit coupling or a correction for their correlation. If they lie at the valence band's top, the energy, which is counted from there, is less sure than usual.", "A positive shift is a higher binding energy than the reference's. The initial-state part is from the level's depth in the ground state, and the screening part is positive where the hole is screened less well than in the reference. Satellites, vibrations and surfaces are left out.", "The level's depth is from the crystal's own cell, and the screening part from two runs of the supercell with the same settings, with the hole and without. There the hole's atom is a species of its own, and the others may have softer PAW files.", "The reference was calculated at its measured structure.", "The remaining notes are on the crystal's structure and ground state.", "A partly filled 5f shell has several states in r²SCAN, and a calculation can end in one that is up to 0.1 eV per atom above the lowest, with another gap and another ranking of the magnetic orders.", "r²SCAN puts the filled 5f levels of plutonium too high and the empty ones too low, so the real gap may be much wider than r²SCAN's, as it was by 1.5 to 2 eV in our tests of three dioxides.", "With spin–orbit coupling a gap in r²SCAN is usually too narrow, so it needn't be nearer the real one than the gap without.", "r²SCAN can choose the wrong magnetic order, or give one to a crystal that really has none."], "caution": "The crystal's structure or ground state is in some doubt; see the notes after the results.", "values": {"binding_energy_from_the_valence_band_top_eV": 135.02, "binding_energy_shift_eV": 0.82, "initial_state_part_eV": -1.91, "screening_part_eV": 2.72, "counted_from": "the valence band's top", "reference_counted_from": "the Fermi level"}, "structure": {"cell": {"a": 6.514, "c": 9.605}, "sites": [["K", "2b", 0, 0, 0], ["Sr", "2c", "1/3", "2/3", 0.25], ["Pu", "2d", "2/3", "1/3", 0.25], ["F", "12i", 0.0143, 0.3675, 0.6355]], "relaxed_in": "r²SCAN", "starting_structure": "a calculated one from the Alexandria database"}, "ground_state": {"method": "r²SCAN", "program": "our DFT code", "energy_above_hull_meV_per_atom": 154, "magnetic_order": "ferromagnetic", "kind_of_order_is_decided_in_this_method": false}, "notes_on_the_results": {"notes": ["The spins were started in the crystal's ferromagnetic order. The reference, strontium, is calculated with no moments allowed, so any shift includes what the moments themselves do.", "The remaining notes are on the crystal's structure and ground state.", "The ground state's moments on plutonium are the spins alone, without the orbital moments that spin–orbit coupling brings. The real moments on plutonium, and their order, may be quite different, or they may vanish.", "The magnetic order is undecided, since the lowest states are too close to rank with confidence.", "A distortion to a lower symmetry strains the crystal by up to 0.5% and shifts atoms by up to 0.02 Å, which is averaged out in the structure that is given."]}, "run_times": {"this_property": ["Our DFT code, PBEsol+U DFPT permittivity and Born charges with their ground state (18 atoms, 63 k-points, spin-polarised): 3.4 min on 16 vCPUs (AMD EPYC).", "pydefect, image-charge correction: 2 s on 4 vCPUs (Intel Xeon).", "Its runs, timed or not, include those on its reference."]}}